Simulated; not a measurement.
{"formula": "Sr6PdAu2N", "space_group": "P2_1/c", "property": "plasma frequency and Fermi velocity", "method": {"name": "r²SCAN", "program": "The DFT code and BoltzTraP2 26.3.1", "known_error": "In our tests on 28 metals, its plasma frequencies missed the measured ones by 13% in the median and were mostly too high, most of all in the magnets Fe and FeSn, at 1.7 and 2.6 times the measured."}, "notes": ["BoltzTraP2 interpolated the bands from 1924 irreducible k-points. The sums over the Fermi surface are at 300 K, without spin–orbit coupling. The plasma frequency is Drude's, unscreened. All electrons are taken to have one mean free path λ, which isn't calculated. Correlations that make electrons heavier are left out."], "values": {"plasma_frequency_eV": 1.85, "rms_fermi_velocity_1e5_m_per_s": 2.54, "resistivity_times_mean_free_path_1e-16_ohm_m2": 39.3, "lowest_plasma_frequency_eV": 1.61, "highest_plasma_frequency_eV": 1.98, "resistivity_times_mean_free_path_along_best_axis_1e-16_ohm_m2": 33.4, "resistivity_times_mean_free_path_along_worst_axis_1e-16_ohm_m2": 50.7}, "structure": {"cell": {"a": 7.261, "b": 7.981, "c": 12.684, "beta": 123.27}, "sites": [["Sr", "4e", 0.1484, 0.1701, 0.4451], ["Sr", "4e", 0.2784, 0.7074, 0.4388], ["Sr", "4e", 0.3914, 0.0354, 0.2685], ["Pd", "2a", 0, 0, 0], ["Au", "4e", 0.2026, 0.0979, 0.7444], ["N", "2d", 0.5, 0, 0.5]], "relaxed_in": "r²SCAN", "starting_structure": "a calculated one from the Alexandria database"}, "ground_state": {"method": "r²SCAN", "program": "dft", "energy_above_hull_meV_per_atom": 67, "magnetic_order": "none"}, "notes_on_the_results": {"notes": ["The plasma frequency is 1.98 eV at 20° from a, 1.92 along b and 1.61 at 20° from the normal to the ab plane, with a root mean square of 1.85. On their own k-mesh, these sums have 0.62 states per eV and atom at the Fermi level.", "The resistivity times λ is 33.4 × 10⁻¹⁶ Ω m² at 17° from [10−1], 37.4 along b and 50.7 at 18° from [101], with a harmonic mean of 39.3."]}, "run_times": {"this_property": ["r²SCAN single point with band energies, 11 runs (20 atoms, 72 k-points): from 28 s (bands at 40 k-points) to 3.8 min (bands at 320 k-points) on 16 vCPUs, summing to 19 min.", "BoltzTraP2, band interpolation and Boltzmann transport, 5 runs (20 atoms): from 3 s (8 bands, 40 irreducible k-points) to 20 s (9 bands, 1,924 irreducible k-points) on 4 vCPUs (AMD EPYC), summing to 34 s.", "Together these used 5.2 vCPU-hours."]}}